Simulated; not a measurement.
{"formula": "YAl7N8", "space_group": "Cm", "property": "infrared spectrum", "method": {"name": "r²SCAN, from the harmonic vibrations at Γ and the Born charges", "program": "dft", "known_error": "In our tests of r²SCAN on 200 measured infrared and Raman lines of 41 crystals, half of the frequencies were within 1.6% and nine in ten within 7%, soft ones worst, but no intensity was compared with a measurement."}, "notes": ["By symmetry, the optical modes are 26A′ + 19A″, seen in both Raman and infrared spectra.", "The lines are at their harmonic, transverse frequencies. Stability away from Γ wasn't calculated. Intensities are areas, averaged over directions and for a mole of the formula as it's written. A relative one has the largest as 100. Brackets give the direction of the field that is absorbed. Only the main shares of the kinetic energy are given. A line with no motion named may still stretch bonds.", "The remaining notes are on the crystal's structure and ground state.", "The gap in r²SCAN is typically 20 to 30% too narrow, by our tests."], "caution": "Some of these results are doubtful; see the notes after them.", "values": {"infrared_active_lines": 45, "strongest_line_cm-1": 644, "its_intensity_km_per_mol": 2717, "total_intensity_km_per_mol": 17637, "highest_polar_longitudinal_frequency_cm-1": 878, "lines": [{"frequency_cm-1": 148, "symmetry": "A′ (⊥ b)", "relative_intensity": 0, "raman_active": true, "kinetic_energy": "Y 55%, Al 27%, N 19%"}, {"frequency_cm-1": 154, "symmetry": "A″ (∥ b)", "relative_intensity": 0, "raman_active": true, "kinetic_energy": "Y 55%, Al 26%, N 19%"}, {"frequency_cm-1": 165, "symmetry": "A′ (⊥ b)", "relative_intensity": 0, "raman_active": true, "kinetic_energy": "Y 52%, Al 29%, N 19%"}, {"frequency_cm-1": 227, "symmetry": "A″ (∥ b)", "relative_intensity": 0, "raman_active": true, "kinetic_energy": "Al 70%, N 29%"}, {"frequency_cm-1": 265, "symmetry": "A′ (⊥ b)", "relative_intensity": 0, "raman_active": true, "kinetic_energy": "Al 73%, N 24%"}, {"frequency_cm-1": 272, "symmetry": "A′ (⊥ b)", "relative_intensity": 0, "raman_active": true, "kinetic_energy": "Al 77%, N 21%"}, {"frequency_cm-1": 275, "symmetry": "A″ (∥ b)", "relative_intensity": 0, "raman_active": true, "kinetic_energy": "Al 71%, N 28%"}, {"frequency_cm-1": 278, "symmetry": "A″ (∥ b)", "relative_intensity": 0, "raman_active": true, "kinetic_energy": "Al 78%, N 22%"}, {"frequency_cm-1": 289, "symmetry": "A′ (⊥ b)", "relative_intensity": 1, "raman_active": true, "kinetic_energy": "Al 76%, N 19%"}, {"frequency_cm-1": 297, "symmetry": "A″ (∥ b)", "relative_intensity": 0, "raman_active": true, "kinetic_energy": "Al 77%, N 23%"}, {"frequency_cm-1": 300, "symmetry": "A′ (⊥ b)", "relative_intensity": 0, "raman_active": true, "kinetic_energy": "Al 78%, N 19%"}, {"frequency_cm-1": 304, "symmetry": "A″ (∥ b)", "relative_intensity": 0, "raman_active": true, "kinetic_energy": "Al 74%, N 24%"}, {"frequency_cm-1": 342, "symmetry": "A″ (∥ b)", "relative_intensity": 0, "raman_active": true, "kinetic_energy": "Al 79%, N 20%"}, {"frequency_cm-1": 378, "symmetry": "A′ (⊥ b)", "relative_intensity": 6, "raman_active": true, "kinetic_energy": "Al 80%, N 16%"}, {"frequency_cm-1": 471, "symmetry": "A′ (⊥ b)", "relative_intensity": 5, "raman_active": true, "kinetic_energy": "Al 76%, N 19%"}, {"frequency_cm-1": 477, "symmetry": "A′ (⊥ b)", "relative_intensity": 10, "raman_active": true, "kinetic_energy": "Al 74%, N 23%"}, {"frequency_cm-1": 495, "symmetry": "A′ (⊥ b)", "relative_intensity": 23, "raman_active": true, "kinetic_energy": "Al 63%, N 37%", "motion": "stretches Al–N"}, {"frequency_cm-1": 511, "symmetry": "A′ (⊥ b)", "relative_intensity": 4, "raman_active": true, "kinetic_energy": "Al 77%, N 18%"}, {"frequency_cm-1": 513, "symmetry": "A″ (∥ b)", "relative_intensity": 18, "raman_active": true, "kinetic_energy": "Al 72%, N 21%"}, {"frequency_cm-1": 518, "symmetry": "A′ (⊥ b)", "relative_intensity": 1, "raman_active": true, "kinetic_energy": "Al 80%, N 16%"}, {"frequency_cm-1": 527, "symmetry": "A″ (∥ b)", "relative_intensity": 0, "raman_active": true, "kinetic_energy": "Al 77%, N 20%"}, {"frequency_cm-1": 555, "symmetry": "A″ (∥ b)", "relative_intensity": 2, "raman_active": true, "kinetic_energy": "N 76%, Al 24%", "motion": "stretches Al–N"}, {"frequency_cm-1": 559, "symmetry": "A′ (⊥ b)", "relative_intensity": 39, "raman_active": true, "kinetic_energy": "Al 59%, N 39%"}, {"frequency_cm-1": 572, "symmetry": "A′ (⊥ b)", "relative_intensity": 8, "raman_active": true, "kinetic_energy": "N 72%, Al 28%", "motion": "stretches Al–N"}, {"frequency_cm-1": 578, "symmetry": "A′ (⊥ b)", "relative_intensity": 52, "raman_active": true, "kinetic_energy": "N 74%, Al 26%", "motion": "stretches Al–N"}, {"frequency_cm-1": 582, "symmetry": "A″ (∥ b)", "relative_intensity": 0, "raman_active": true, "kinetic_energy": "N 73%, Al 26%", "motion": "stretches Al–N"}, {"frequency_cm-1": 592, "symmetry": "A′ (⊥ b)", "relative_intensity": 22, "raman_active": true, "kinetic_energy": "N 74%, Al 20%", "motion": "stretches Al–N"}, {"frequency_cm-1": 593, "symmetry": "A″ (∥ b)", "relative_intensity": 60, "raman_active": true, "kinetic_energy": "N 67%, Al 32%", "motion": "stretches Al–N"}, {"frequency_cm-1": 607, "symmetry": "A′ (⊥ b)", "relative_intensity": 84, "raman_active": true, "kinetic_energy": "N 66%, Al 34%", "motion": "stretches Al–N"}, {"frequency_cm-1": 609, "symmetry": "A″ (∥ b)", "relative_intensity": 9, "raman_active": true, "kinetic_energy": "N 80%, Al 18%", "motion": "stretches Al–N"}, {"frequency_cm-1": 615, "symmetry": "A′ (⊥ b)", "relative_intensity": 12, "raman_active": true, "kinetic_energy": "N 71%, Al 26%"}, {"frequency_cm-1": 631, "symmetry": "A′ (⊥ b)", "relative_intensity": 32, "raman_active": true, "kinetic_energy": "N 76%, Al 24%", "motion": "stretches Al–N"}, {"frequency_cm-1": 639, "symmetry": "A″ (∥ b)", "relative_intensity": 44, "raman_active": true, "kinetic_energy": "N 73%, Al 26%", "motion": "stretches Al–N"}, {"frequency_cm-1": 644, "symmetry": "A′ (⊥ b)", "relative_intensity": 100, "raman_active": true, "kinetic_energy": "N 75%, Al 22%"}, {"frequency_cm-1": 648, "symmetry": "A″ (∥ b)", "relative_intensity": 55, "raman_active": true, "kinetic_energy": "N 69%, Al 29%"}, {"frequency_cm-1": 655, "symmetry": "A″ (∥ b)", "relative_intensity": 4, "raman_active": true, "kinetic_energy": "N 78%, Al 21%", "motion": "stretches Al–N"}, {"frequency_cm-1": 666, "symmetry": "A′ (⊥ b)", "relative_intensity": 3, "raman_active": true, "kinetic_energy": "N 87%", "motion": "stretches Al–N"}, {"frequency_cm-1": 680, "symmetry": "A″ (∥ b)", "relative_intensity": 0, "raman_active": true, "kinetic_energy": "N 76%, Al 24%", "motion": "stretches Al–N"}, {"frequency_cm-1": 689, "symmetry": "A′ (⊥ b)", "relative_intensity": 1, "raman_active": true, "kinetic_energy": "N 93%", "motion": "stretches Al–N"}, {"frequency_cm-1": 696, "symmetry": "A′ (⊥ b)", "relative_intensity": 2, "raman_active": true, "kinetic_energy": "N 88%", "motion": "stretches Al–N"}, {"frequency_cm-1": 708, "symmetry": "A″ (∥ b)", "relative_intensity": 15, "raman_active": true, "kinetic_energy": "N 83%, Al 17%", "motion": "stretches Al–N"}, {"frequency_cm-1": 718, "symmetry": "A′ (⊥ b)", "relative_intensity": 11, "raman_active": true, "kinetic_energy": "N 94%", "motion": "stretches Al–N"}, {"frequency_cm-1": 747, "symmetry": "A″ (∥ b)", "relative_intensity": 2, "raman_active": true, "kinetic_energy": "N 90%", "motion": "stretches Al–N"}, {"frequency_cm-1": 749, "symmetry": "A′ (⊥ b)", "relative_intensity": 7, "raman_active": true, "kinetic_energy": "N 94%"}, {"frequency_cm-1": 777, "symmetry": "A′ (⊥ b)", "relative_intensity": 14, "raman_active": true, "kinetic_energy": "N 90%"}]}, "structure": {"cell": {"a": 10.182, "b": 6.377, "c": 7.505, "beta": 132.21}, "sites": [["Y", "2a", 0, 0, 0], ["Al", "2a", 0.0957, 0, 0.6747], ["Al", "2a", 0.5066, 0, 0.017], ["Al", "2a", 0.5782, 0, 0.6701], ["Al", "4b", 0.2526, 0.2555, 0.5069], ["Al", "4b", 0.3453, 0.2474, 0.1841], ["N", "2a", 0.219, 0, 0.0078], ["N", "2a", 0.285, 0, 0.6752], ["N", "2a", 0.7011, 0, 0.0124], ["N", "2a", 0.7467, 0, 0.6391], ["N", "4b", 0.0348, 0.2706, 0.1953], ["N", "4b", 0.4445, 0.2547, 0.5126]], "relaxed_in": "r²SCAN", "starting_structure": "an ordered model of a disordered alloy, made by putting other elements into a structure from the Materials Project or the Crystallography Open Database and relaxing it with the learned potential PET-OMat"}, "ground_state": {"method": "r²SCAN", "program": "dft", "energy_above_hull_meV_per_atom": 152, "magnetic_order": "none"}, "notes_on_the_results": {"notes": ["The second strongest line, at 607 cm⁻¹, is 84% as strong as the strongest, so a small error could make them change places.", "The Born charges, as means over directions and each element's atoms, are 3.10 for Y, 2.63 for Al and −2.69 for N."]}, "run_times": {"this_property": ["r²SCAN DFPT Γ-point phonons, permittivity and Born charges with their ground state (16 atoms, 45 k-points, 45-point k-mesh for the density and further k-points of its own for the field's response): 26 s on 16 vCPUs (AMD EPYC)."]}}